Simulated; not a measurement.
{"formula": "YZrRu2", "space_group": "P4/mmm", "property": "relaxed structure and formation energy", "method": {"name": "r²SCAN", "program": "dft", "known_error": "On alloys and other crystals with few anions or none in our tests, it missed measured formation enthalpies by 0.05 eV per atom and volumes by 1.5% on average. Its competing phases and elements may have used any of our builds. Put on one zero, their energies agreed within 0.13 meV per atom in nine of ten, but about one magnetic run in fifty ended in another state."}, "notes": ["A learned potential took the relaxation's first steps, and DFT finished it. No distortion of lower symmetry was looked for, except any that an order of spins or orbitals brings, so the crystal may be unstable against one.", "The hull is built from a list of measured and predicted phases of these elements, in the same method. Most of those were relaxed by a learned potential and then loosely by DFT, which in a few left the potential's cell as it was.", "In our tests the cohesive energies of 22 transition metals missed by 0.4 eV per atom on average, and a compound carries its elements' errors in proportion.", "The states at the Fermi level are averaged over about 0.1 eV.", "The formation energy is relative to hcp Y (ferromagnetic in r²SCAN, unlike the real metal; the moments lower that metal by about 40 meV per Y atom), ω-Zr (lower in r²SCAN than its usual form) and hcp Ru."], "structure": {"cell": {"a": 4.703, "c": 3.311}, "sites": [["Y", "1a", 0, 0, 0], ["Zr", "1c", 0.5, 0.5, 0], ["Ru", "2e", 0, 0.5, 0.5]], "relaxed_in": "r²SCAN", "before_relaxation": {"source": "a calculated one from the Open Quantum Materials Database", "space_group": "P4/mmm", "cell": {"a": 4.724, "c": 3.33}, "sites": [["Y", "1a", 0, 0, 0], ["Zr", "1c", 0.5, 0.5, 0], ["Ru", "2e", 0, 0.5, 0.5]]}}, "values": {"formation_energy_eV_per_atom": -0.499, "energy_above_hull_meV_per_atom": 47, "cohesive_energy_eV_per_atom": 6.1, "band_gap_eV": 0.0, "states_at_fermi_level_per_eV_per_atom": 0.38, "unenhanced_sommerfeld_coefficient_mJ_per_K2_per_mol_of_atoms": 0.89, "density_g_per_cm3": 8.67, "volume_Å3_per_atom": 18.3, "magnetic_order": "none", "dimensions_of_bonding": 3, "is_polar": false, "nearest_neighbours_Å": {"Y–Ru": 2.88, "Zr–Ru": 2.88}, "neighbours": {"Y": "8 Ru at 2.88 Å, 2 Y at 3.31 Å and 4 Zr at 3.33 Å", "Zr": "8 Ru at 2.88 Å, 2 Zr at 3.31 Å and 4 Y at 3.33 Å", "Ru": "4 Y at 2.88 Å, 4 Zr at 2.88 Å and 6 Ru (2 at 3.31 and 4 at 3.33 Å)"}, "lowest_mixture_of_other_formulas": [{"formula": "YZr2Ru3", "space_group": "P4/mmm", "share_of_atoms": 0.75, "formation_energy_eV_per_atom": -0.617, "structure_is_from": "OQMD"}, {"formula": "Y3Ru2", "space_group": "I4/mmm", "share_of_atoms": 0.156, "formation_energy_eV_per_atom": -0.331, "structure_is_by_analogy": true}, {"formula": "YRu2", "space_group": "P6_3/mmc", "share_of_atoms": 0.094, "formation_energy_eV_per_atom": -0.314, "structure_is_from": "the Materials Project"}], "energy_above_that_mixture_meV_per_atom": 45}, "notes_on_the_results": {"notes": ["The crystal lies 47 meV per atom above another structure of this formula, one from OQMD in space group P4/mmm too but with its atoms arranged differently. That structure has a formation energy of −0.547 eV per atom and 18.4 Å³ per atom, and is listed with 4 atoms in its primitive cell. On its own mesh of k-points, that structure's gap is zero in r²SCAN.", "No lower state came from starting with parallel spins."]}, "run_times": {"relaxation_and_ground_state": ["The learned potential PET-MAD, first guess at the structure, which DFT may not use (4 atoms): 14 s on 4 vCPUs (Intel Xeon).", "r²SCAN single point, 4 runs (4 atoms): from 6 s (432 k-points, light settings) to 9 s (432 k-points, spin-polarised, light settings) on 4 vCPUs (Intel Xeon), summing to 31 s.", "r²SCAN relaxation (4 atoms, 504 k-points, 5 steps): 14 s on 4 vCPUs (Intel Xeon).", "r²SCAN relaxation (4 atoms, 2,744 k-points, 4 steps): 7 s on 16 vCPUs (Intel Xeon).", "r²SCAN single point with band energies (4 atoms, 588 k-points, bands at 284 k-points): 10 s on 4 vCPUs (Intel Xeon).", "Together these used 6.5 vCPU-minutes."]}}